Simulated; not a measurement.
{"fragment": "SiBrI", "formula": "SiBrI", "face": "TaSi₂(10-12)", "about": "Part of a network of reactions for the thermal atomic layer deposition of TaSi2 on itself. The slab was cut from the crystal at rev-vdW-DF2's lattice (a = 4.800, c = 6.586 Å), and is 7.6 Å thick, with its lowest 52% of atoms held and Si outermost. In rev-vdW-DF2 it had the lowest surface energy of 24 endings of 6 low-index faces that aren't polar, each in its smallest cell, at chemical potentials midway between those of the film's equilibria with its two neighbouring solids. In rev-vdW-DF2's tests of this slab with Cl, CO and an adatom, a finer k-mesh than the energies' moved an energy of adsorption by up to 0.009 eV (0.6%), a wider cell (where the site was the same) by 0.01 eV (0.7%), and more held layers by 0.06 eV (3.8%), where the percentages are of those energies' mean size.", "method": "Plane-wave PAW DFT. rev-vdW-DF2 made the structures and vibrations, from starts that learned potentials proposed, and r²SCAN+rVV10, optB88-vdW and RPBE are single points on those structures. optB88-vdW is close kin to rev-vdW-DF2, so their agreement shows little, and RPBE has no dispersion, so it binds large fragments too weakly. A star marks what is adsorbed. Each fragment is alone in its cell on a clean face, where a film that grows is crowded and rough. Energies are electronic, with no zero-point energy unless they say so. The slab is Ta27Si60, with its lowest 45 atoms held, in a cell of 1.53 nm² by 25 Å, with a dipole correction. Its k-mesh is 2×2 shifted for structures and 3×3 shifted for energies, which are extrapolated from a Gaussian smearing of 0.2 eV. Each energy had a search for lower electronic states. rev-vdW-DF2's also tested for a magnet, and the other methods have spin only where it found one. Free molecules and solids were relaxed in rev-vdW-DF2 too, in cells and meshes of their own, and each method has one cutoff for them and the slab. Atoms count as bonded within 1.22 times the sum of their covalent radii plus 0.1 Å, and hollows of different stacking aren't told apart. Wavenumbers are with the slab held still, so by the reduced mass the stretch of a bond to one of its atoms is too low, by up to about half where that atom is much the lighter.", "search": "The learned potential PET-MAD relaxed 112 starts, which were made by docking it at random sites. It then tried 64 changes to the lowest. Another learned potential relaxed 144 more starts. DFT relaxed 5 of the proposed structures.", "known_errors": ["Against 9 binding energies of H, O and small molecules on Ru, Rh and Ir, derived from measurements, the mean absolute error was 0.33 eV (29% of the mean size) in rev-vdW-DF2, 0.49 (43%) in r²SCAN+rVV10, 0.33 (29%) in optB88-vdW and 0.29 (25%) in RPBE. In rev-vdW-DF2, all of them were too strong. RPBE's error is mostly that of NH₃ and two alkanes, which it binds too weakly or not at all. In rev-vdW-DF2, 7 differences between them of over 0.2 eV (0.61 on average) were 25% off, and 100% had the right sign. So rev-vdW-DF2 missed our pass mark (0.2 eV and 25%, with differences under 50% off and 85% right in sign). Trends between faces are barely tested. No measured case had a halogen, a precursor or a large ligand, or was on Mo or a compound.", "A random 75 early fragments were searched again, about three times as hard and from another seed. In rev-vdW-DF2 that found a state over 0.1 eV lower (3% of a mean formation energy) in 6 of them, by at most 0.8 eV. The larger ones among them had had about 50 to 65 starts on PET-MAD, where later ones have 112."], "first_starts_that_became_something_else_on_PET-MAD": {"SiBr* + I*": 27, "SiI* + Br*": 17, "Br* + I* + Si*": 9}, "formation_energy_eV": {"reaction": "HBr(g) + SiH4(g) + HI(g) → SiBrI* + 3 H2(g)", "rev-vdW-DF2": -2.33, "r²SCAN+rVV10": -2.35, "optB88-vdW": -2.28, "RPBE": -1.38, "range": "0.97 eV, 47% of their mean size (0.07 eV without RPBE)", "signs": "agree"}, "in_rev-vdW-DF2": {"bonded": "Si to 1 Si and 1 Ta; I to 1 Ta", "bonds_to_the_slab_Å": {"Si2–Si(s)": [2.41], "Si2–Ta(s)": [2.52], "I3–Ta(s)": [3.0]}, "own_bonds_Å": {"Br1–Si2": 2.25, "Si2–I3": 2.67}, "bader_charge_e": -0.33, "bader_charges_e": {"Br1": -0.62, "Si2": 0.65, "I3": -0.36}, "work_function_eV": {"clean": 4.94, "with_it": 4.85}, "d_band_centre_of_the_bonded_atoms_when_clean_eV": 0.62, "largest_move_of_a_slab_atom_Å": 0.16, "wavenumbers_cm-1": "27 31 39 72 80 120 183 226 447", "poses_and_their_eV_above_it_on_the_structures_mesh": [["Si to 1 Si and 1 Ta; I to 1 Ta", 0.0], ["Si to 1 Si and 1 Ta", 0.04], ["Si to 2 Si and 1 Ta; I to 1 Ta", 0.07], ["Br to 1 Ta; Si to 1 Si and 1 Ta", 0.09]], "structure_Å": "Br1 0.00 0.00 3.14; Si2 0.26 -1.25 1.28; I3 0.57 -3.74 2.20; Ta(s) -0.17 -1.17 -1.20; Si(s) 2.26 -1.67 0.02; Ta(s) 1.22 -4.10 -0.71"}, "doubts": ["Some of these results are doubtful; see the notes after them."], "notes_on_the_results": {"doubts": ["In DFT 1 of its 5 starts didn't stay whole, and the lowest of those became SiBr* + I*, so this minimum may be a high and short-lived one, whose energy is no guide to how strongly the face binds it."]}, "run_times": ["a search for a fragment's poses with the learned potential PET-MAD (90 atoms): 568 s on 16 vCPUs (Intel Xeon).", "relaxations with a learned potential, and not DFT (90 atoms): 13 s on one shared H100.", "rev-vdW-DF2 relaxation of a slab, 6 runs (87 to 90 atoms): 36 to 360 s each on 16 vCPUs (AMD EPYC, Intel Xeon).", "rev-vdW-DF2 single point on a slab, with a search for lower electronic states, 4 runs (87 to 90 atoms): 24 to 548 s each on 16 vCPUs (AMD EPYC, Intel Xeon).", "r²SCAN+rVV10 single point on a slab, with a search for lower electronic states, 2 runs (87 to 90 atoms): 135 to 254 s each on 16 vCPUs (AMD EPYC, Intel Xeon).", "optB88-vdW single point on a slab, with a search for lower electronic states, 2 runs (87 to 90 atoms): 43 to 94 s each on 16 vCPUs (AMD EPYC).", "RPBE single point on a slab, with a search for lower electronic states, 2 runs (87 to 90 atoms): 48 to 84 s each on 16 vCPUs (AMD EPYC).", "rev-vdW-DF2 force constants of an adsorbate by finite differences in the DFT code (90 atoms): 293 s on 16 vCPUs (AMD EPYC)."]}